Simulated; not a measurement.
{"formula": "La(HCO2)3", "space_group": "R3m", "property": "elastic stiffness", "method": {"name": "r²SCAN, from the stresses under strains of about 1% with the atoms relaxed, at 0 K", "program": "dft", "known_error": "In our tests of r²SCAN on semiconductors and insulators without moments, the bulk modulus was typically 6% from the measured one (167 crystals), and the shear modulus 4%, mostly too high (57)."}, "notes": ["The constants are the independent ones, in Voigt's notation, with x along a and y in the plane of a and b.", "The first three moduli are a polycrystal's, as Hill's means of Reuss's and Voigt's bounds, and they give the sound speeds and the Debye temperature. The hydrostatic bulk modulus is a single crystal's, in the limit of zero pressure. The minimum conductivity is Cahill's estimate of what vibrations alone would carry in the same solid fully disordered, at high temperature, and isn't the crystal's.", "Cahill's estimate counts every atom, as if the stiff vibrations within a molecule carried heat like the rest, so it may be far too high.", "An elastically stable crystal can still have unstable vibrations.", "The remaining notes are on the crystal's structure and ground state.", "The gap in r²SCAN is typically 20 to 30% too narrow, by our tests."], "structure": {"cell": {"a": 10.729, "c": 4.171}, "sites": [["La", "3a", 0, 0, 0], ["H", "9b", 0.1616, 0.8384, 0.4569], ["C", "9b", 0.1805, 0.8195, 0.2071], ["O", "9b", 0.135, 0.865, 0.9861], ["O", "9b", 0.248, 0.752, 0.1638]], "relaxed_in": "r²SCAN", "starting_structure": "a calculated one from the Materials Project"}, "values": {"bulk_modulus_GPa": 75.6, "shear_modulus_GPa": 27.9, "young_modulus_GPa": 74.4, "poisson_ratio": 0.34, "elastically_stable": true, "elastic_constants_GPa": {"C11": 120, "C12": 63.4, "C13": 50.4, "C33": 114, "C44": 27.3, "C14": -8.8}, "density_g_per_cm3": 3.28, "hydrostatic_bulk_modulus_GPa": 75.4, "bulk_modulus_bounds_GPa": [75.4, 75.8], "shear_modulus_bounds_GPa": [26.5, 29.2], "universal_anisotropy_index": 0.53, "bulk_over_shear_modulus": 2.71, "young_moduli_along_x_y_z_GPa": [74.6, 74.6, 86.0], "linear_compressibilities_along_x_y_z_per_TPa": [4.01, 4.01, 5.24], "longitudinal_sound_speed_km_per_s": 5.86, "transverse_sound_speed_km_per_s": 2.91, "mean_sound_speed_km_per_s": 3.27, "debye_temperature_K": 442, "minimum_lattice_thermal_conductivity_W_per_m_K": 1.3}, "ground_state": {"method": "r²SCAN", "program": "dft", "energy_above_hull_meV_per_atom": 123, "magnetic_order": "none"}, "run_times": {"this_property": ["r²SCAN relaxation in a fixed cell for the elastic constants, 5 runs (13 atoms, 175 k-points): from 11 s (3 steps) to 49 s (5 steps) on 4 vCPUs, summing to 2.2 min."]}}